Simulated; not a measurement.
{"formula": "CsMnS3", "space_group": "P-1", "property": "magnetic ground state among collinear orders", "method": {"name": "r²SCAN+rVV10", "program": "dft", "known_error": "On metals of V to Ni other than oxides and halides in our tests, it told rightly whether a magnet has a net moment or is an antiferromagnet in 82 of 96, made strong magnets' net moments 14% too large on average, and gave moments to 13 of 22 that have no magnetic order. Its competing phases and elements may have used any of our builds. Put on one zero, their energies agreed within 0.13 meV per atom in nine of ten, but about one magnetic run in fifty ended in another state."}, "notes": ["The moments are spins alone, and a site's is that within a sphere whose radius is about 0.4 of its atom's shortest bond.", "A label such as S1 counts that element's sites, in the structure's order.", "The polarisation is averaged over about 0.1 eV.", "Without a U, r²SCAN+rVV10 can turn an insulating sulfide or selenide with moments into a metal, as r²SCAN did GaV₄S₈ in our tests, though most such metals had no gap in HSE06 either.", "r²SCAN+rVV10 can give a metal moments that are too large, or that the real one lacks, and can choose the wrong order."], "caution": "Some of these results are doubtful; see the notes after them.", "values": {"magnetic_order": "ferromagnetic", "kind_of_order_is_decided_in_this_method": false, "net_moment_μB_per_formula_unit": 3.0, "magnetisation_T": 0.26, "site_moments_μB": {"Mn": 3.03, "S1": -0.07, "S2": -0.11, "S3": -0.07}, "spin_polarisation_at_fermi_level_percent": 100, "whole_band_gap_of_the_insulating_spin_eV": 1.59, "list_of_orders": [{"order": "parallel spins", "energy_meV_per_magnetic_atom": 0}, {"order": "spins opposed in none of the Mn–Mn pairs at 3.21 Å, none at 3.34 Å, none at 5.65 Å and all at 6.47 Å", "energy_meV_per_magnetic_atom": 2.6}, {"order": "spins opposed in all of the Mn–Mn pairs at 3.21 Å, none at 3.34 Å, none at 5.65 Å and all at 6.47 Å", "energy_meV_per_magnetic_atom": 15.8}, {"order": "spins opposed in all of the Mn–Mn pairs at 3.21 Å, none at 3.34 Å, none at 5.65 Å and none at 6.47 Å", "energy_meV_per_magnetic_atom": 17.8}]}, "structure": {"cell": {"a": 6.287, "b": 7.198, "c": 7.19, "alpha": 95.04, "beta": 108.85, "gamma": 114.37}, "sites": [["Cs", "2i", 0.2241, 0.3634, 0.1765], ["Mn", "2i", 0.2302, 0.9345, 0.5154], ["S", "2i", 0.1772, 0.6189, 0.5947], ["S", "2i", 0.1866, 0.1798, 0.6943], ["S", "2i", 0.3555, 0.9323, 0.2541]], "relaxed_in": "r²SCAN+rVV10", "starting_structure": "a calculated one from the Open Quantum Materials Database"}, "ground_state": {"method": "r²SCAN+rVV10", "program": "dft", "energy_above_hull_meV_per_atom": 61}, "notes_on_the_results": {"notes": ["By their coarse meshes of k-points, the list's energies can be several meV off.", "The magnetic order is undecided, since the lowest states are too close to rank with confidence. One of them has opposed spins and no net moment, and the values are for another.", "This is the lowest state found from 21 collinear starts. The list's distances and energies, per Mn, are from rougher runs with fewer k-points, on the structure relaxed from parallel spins. With the full k-points, and relaxed only where that promised a gain, the best other state lies 2.4 meV per Mn higher. The list leaves out further states, from +51 up.", "It is a half-metal, with its gap in the minority spin."]}}